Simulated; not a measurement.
{"formula": "LaFe5P3", "space_group": "Cmcm", "property": "magnetic ground state among collinear orders", "method": {"name": "r²SCAN", "program": "dft", "known_error": "On metals of V to Ni other than oxides and halides in our tests, it told rightly whether a magnet has a net moment or is an antiferromagnet in 82 of 96, made strong magnets' net moments 14% too large on average, and gave moments to 13 of 22 that have no magnetic order. Its competing phases and elements may have used any of our builds. Put on one zero, their energies agreed within 0.13 meV per atom in nine of ten, but about one magnetic run in fifty ended in another state."}, "notes": ["The moments are spins alone, and a site's is that within a sphere whose radius is about 0.4 of its atom's shortest bond.", "A label such as Fe1 counts that element's sites, in the structure's order.", "Moments that are too large can reverse the polarisation's sign, as they do in iron.", "r²SCAN puts the magnetic metals Cr, Fe and Co too low in energy beside many of their compounds, so one that has been made can seem unstable, most of all where that element is among its competing phases.", "In our tests r²SCAN made most magnetic metals' net moments too large, a few by over half. A weak moment can be several times too large, and even a large one may not be real."], "caution": "Some of these results are doubtful; see the notes after them.", "values": {"magnetic_order": "ferromagnetic", "kind_of_order_is_decided_in_this_method": true, "net_moment_μB_per_formula_unit": 12.46, "magnetisation_T": 1.12, "site_moments_μB": {"La": -0.05, "Fe1": 2.51, "Fe2": 2.55, "Fe3": 2.58}, "spin_polarisation_at_fermi_level_percent": -17, "list_of_orders": [{"order": "parallel spins", "energy_meV_per_magnetic_atom": 0}, {"order": "spins opposed in none of the Fe1–Fe2 pairs at 2.38 Å, none of the Fe3–Fe3 pairs at 2.46 Å, none of the Fe2–Fe3 pairs at 2.62 Å and all of the Fe2–Fe2 pairs at 2.68 Å", "energy_meV_per_magnetic_atom": 31}, {"order": "spins opposed in none of the Fe1–Fe2 pairs at 2.38 Å, all of the Fe3–Fe3 pairs at 2.46 Å, none of the Fe2–Fe3 pairs at 2.62 Å and none of the Fe2–Fe2 pairs at 2.68 Å", "energy_meV_per_magnetic_atom": 52}, {"order": "spins opposed in all of the Fe1–Fe2 pairs at 2.38 Å, none of the Fe3–Fe3 pairs at 2.46 Å, none of the Fe2–Fe3 pairs at 2.62 Å and none of the Fe2–Fe2 pairs at 2.68 Å", "energy_meV_per_magnetic_atom": 92}]}, "structure": {"cell": {"a": 3.723, "b": 11.959, "c": 11.649}, "sites": [["La", "4c", 0, 0.1542, 0.25], ["Fe", "4a", 0, 0, 0], ["Fe", "8f", 0, 0.191, 0.556], ["Fe", "8f", 0, 0.4365, 0.1445], ["P", "4c", 0, 0.8728, 0.25], ["P", "8f", 0, 0.3831, 0.5519]], "relaxed_in": "r²SCAN", "starting_structure": "a calculated one from the Open Quantum Materials Database"}, "ground_state": {"method": "r²SCAN", "program": "dft", "energy_above_hull_meV_per_atom": 25}, "notes_on_the_results": {"notes": ["By their coarse meshes of k-points, the list's energies can be several meV off.", "The polarisation is averaged over about 0.1 eV, and is negative since it favours the minority spin.", "Learned potentials relaxed some other structures of this formula and put them higher, and DFT didn't calculate them, so one may still be lower.", "This is the lowest state found from 93 collinear starts. The list's distances and energies, per Fe, are from rougher runs with fewer k-points, on one structure close to the final one. With the two compared states relaxed and with the full k-points, the best other state (spins opposed in none of the Fe1–Fe2 pairs at 2.38 Å, none of Fe3–Fe3 at 2.46 Å, half of Fe2–Fe3 at 2.62 Å and half of Fe2–Fe2 at 2.68 Å) lies 7.2 meV per Fe higher. The list leaves out further states, from +155 up.", "The best other state has relaxed into a structure that differs from the ground state's by a strain of up to 1.6% and shifts of up to 0.12 Å. A start with parallel spins that is relaxed from there reaches no clearly lower form."]}}